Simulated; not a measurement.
{"formula": "CaMg5Au2", "space_group": "Immm", "property": "electric field gradients and quadrupole couplings", "method": {"name": "r²SCAN", "program": "dft", "known_error": "These runs use's own PAW data, which differ from the ground state's."}, "notes": ["The gradients are for atoms at rest. Vzz is the tensor's principal value of largest size. A coupling is the size of eQVzz/h, for the isotope's tabulated quadrupole moment Q (Stone, IAEA, INDC(NDS)-0833, 2021). A site's number counts its element's sites in the structure's order.", "Spin–orbit coupling is left out, which can move the gradients at and beside Au. In our tests it moved some heavy elements' by next to nothing, and Bi's in Bi₂Se₃ by over half."], "caution": "Some of these results are doubtful; see the notes after them.", "values": {"sites": {"Ca": {"Vzz_1e21_V_per_m2": 2.89, "asymmetry": 0.15, "isotope": "43Ca", "quadrupole_coupling_size_MHz": 2.85, "highest_NQR_line_MHz": 0.61}, "Mg1": {"Vzz_1e21_V_per_m2": -1.85, "asymmetry": 0.34, "isotope": "25Mg", "quadrupole_coupling_size_MHz": 8.9, "highest_NQR_line_MHz": 2.61}, "Mg2": {"Vzz_1e21_V_per_m2": -1.02, "asymmetry": 0.65, "isotope": "25Mg", "quadrupole_coupling_size_MHz": 4.92, "highest_NQR_line_MHz": 1.38}, "Au": {"Vzz_1e21_V_per_m2": -8.7, "asymmetry": 0.42, "Vzz_axis": "along b", "isotope": "197Au", "quadrupole_coupling_size_MHz": 115, "highest_NQR_line_MHz": 59.2}}}, "structure": {"cell": {"a": 4.222, "b": 8.35, "c": 10.281}, "sites": [["Ca", "2a", 0, 0, 0], ["Mg", "2d", 0.5, 0, 0.5], ["Mg", "8l", 0, 0.1858, 0.3405], ["Au", "4j", 0.5, 0, 0.2362]], "relaxed_in": "r²SCAN", "starting_structure": "a calculated one from the Alexandria database"}, "ground_state": {"method": "r²SCAN", "program": "dft", "energy_above_hull_meV_per_atom": 36, "magnetic_order": "none"}, "notes_on_the_results": {"notes": ["By Löwdin's projections in the DFT code, Au's d orbitals hold 9.81 electrons, and dxy + dx²−y² − (dxz + dyz)/2 − dz² is 0.00, with z along the axis of Vzz. These counts move charge from anions to cations, so they compare only between sites with like neighbours, and to about 0.03 electron. A positive imbalance makes Vzz more positive, but uneven p orbitals, which aren't counted, often outweigh it.", "The gradient at Au is less sure than the known error says. Those of linear gold(I) were 11 to 38% too small, and those of square-planar gold(III) up to 1.9 mm/s off, most of all where the measured one is near zero.", "At Ca, Mg1 and Mg2, a coarser mesh of k-points may change the gradient by up to a quarter, or by 0.04 × 10²¹ V/m² where it is small."]}, "run_times": {"this_property": ["r²SCAN single point with electric field gradients (8 atoms, 2,304 k-points): 2.7 min on 4 vCPUs (Intel Xeon).", "r²SCAN single point with electric field gradients on a coarser k-mesh as a check (8 atoms, 1,152 k-points): 82 s on 4 vCPUs (Intel Xeon).", "r²SCAN single point (8 atoms, 540 k-points): 21 s on 4 vCPUs (AMD EPYC).", "Together these used 18 vCPU-minutes."]}}